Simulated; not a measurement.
{"formula": "Sc2VPd9", "space_group": "P4/mmm", "property": "plasma frequency and Fermi velocity", "method": {"name": "r²SCAN", "program": "The DFT code and BoltzTraP2 26.3.1", "known_error": "In our tests on 28 metals, its plasma frequencies missed the measured ones by 13% in the median and were mostly too high, most of all in the magnets Fe and FeSn, at 1.7 and 2.6 times the measured."}, "notes": ["BoltzTraP2 interpolated the bands from 387 irreducible k-points. The sums over the Fermi surface are at 300 K, without spin–orbit coupling. The plasma frequency is Drude's, unscreened. All electrons are taken to have one mean free path λ, which isn't calculated. Correlations that make electrons heavier are left out.", "These are the figures of the magnetic order that is given, and can change much with that order.", "The remaining notes are on the crystal's structure and ground state.", "r²SCAN can give a metal moments that are too large, or that the real one lacks, and can choose the wrong order."], "structure": {"cell": {"a": 3.935, "c": 11.847}, "sites": [["Sc", "2g", 0, 0, 0.3335], ["V", "1a", 0, 0, 0], ["Pd", "1c", 0.5, 0.5, 0], ["Pd", "2e", 0, 0.5, 0.5], ["Pd", "2h", 0.5, 0.5, 0.3292], ["Pd", "4i", 0, 0.5, 0.1584]], "relaxed_in": "r²SCAN", "starting_structure": "a calculated one from the Alexandria database"}, "values": {"plasma_frequency_eV": 2.75, "rms_fermi_velocity_1e5_m_per_s": 3.34, "resistivity_times_mean_free_path_1e-16_ohm_m2": 24.4, "lowest_plasma_frequency_eV": 1.77, "highest_plasma_frequency_eV": 3.12, "resistivity_times_mean_free_path_along_best_axis_1e-16_ohm_m2": 19.7, "resistivity_times_mean_free_path_along_worst_axis_1e-16_ohm_m2": 46.9}, "ground_state": {"method": "r²SCAN", "program": "dft", "energy_above_hull_meV_per_atom": 0, "magnetic_order": "antiferromagnetic"}, "notes_on_the_results": {"notes": ["The plasma frequency is 3.12 eV in the ab plane and 1.77 along c, with a root mean square of 2.75. On their own k-mesh, these sums have 0.40 states per eV and atom at the Fermi level.", "The resistivity times λ is 19.7 × 10⁻¹⁶ Ω m² in the ab plane and 46.9 along c, with a harmonic mean of 24.4."]}, "run_times": {"this_property": ["r²SCAN single point with band energies, 11 runs (24 atoms, 243 k-points, spin-polarised): from 46 s (bands at 30 k-points) to 2.4 min (bands at 160 k-points) on 16 vCPUs (AMD EPYC), summing to 20 min.", "BoltzTraP2, band interpolation and Boltzmann transport, 4 runs (24 atoms, 30 bands): from 4 s (30 irreducible k-points) to 8 s (387 irreducible k-points) on 4 vCPUs (AMD EPYC), summing to 21 s.", "Together these used 5.3 vCPU-hours."]}}